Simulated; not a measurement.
{"formula": "CsZnBe3F9", "space_group": "P-6c2", "property": "relaxed structure and formation energy", "method": {"name": "r²SCAN", "program": "dft", "known_error": "On oxides and halides in our tests, it missed measured formation enthalpies by 0.07 eV per atom and volumes by 1% on average. Its competing phases and elements may have used any of our builds. Put on one zero, their energies agreed within 0.13 meV per atom in nine of ten, but about one magnetic run in fifty ended in another state."}, "notes": ["A learned potential took the relaxation's first steps, and DFT finished it. No distortion of lower symmetry was looked for, except any that an order of spins or orbitals brings, so the crystal may be unstable against one.", "The hull is built from a list of measured and predicted phases of these elements, in the same method. Most of those were relaxed by a learned potential and then loosely by DFT, which in a few left the potential's cell as it was.", "A label such as F1 counts that element's sites, in the structure's order.", "The formation energy is relative to bcc Cs, hcp Zn, hcp Be and F₂ molecules.", "Our list of phases has no other structure of this formula, so none was compared.", "The gap of a halide in r²SCAN is typically 25 to 35% too narrow, by our tests."], "values": {"formation_energy_eV_per_atom": -3.28, "energy_above_hull_meV_per_atom": 0, "cohesive_energy_eV_per_atom": 4.81, "band_gap_eV": 7.17, "gap_is_direct": false, "least_direct_gap_eV": 7.19, "density_g_per_cm3": 3.36, "volume_Å3_per_atom": 13.97, "magnetic_order": "none", "dimensions_of_bonding": 3, "is_polar": false, "nearest_neighbours_Å": {"Be–F": 1.53, "Zn–F": 2.02, "Cs–F": 2.98}, "neighbours": {"Cs": "12 F (6 at 2.98 and 6 at 3.52 Å)", "Zn": "6 F at 2.02 Å [ZnF₆ octahedron, angles 85 to 96°]", "Be": "4 F (2 at 1.53, 1 at 1.57 and 1 at 1.60 Å) [BeF₄ tetrahedron]", "F1": "2 Be at 1.57 and 1.60 Å (134° apart) and 2 Cs at 3.52 Å", "F2": "1 Be at 1.53 Å, 1 Zn at 2.02 Å and 1 Cs at 2.98 Å"}, "shortest_distances_of_other_pairs_Å": {"Be–Be": 2.92, "Zn–Be": 3.38, "Cs–Be": 3.87, "Cs–Zn": 3.93}, "lowest_mixture_of_other_formulas": [{"formula": "CsBe2F5", "space_group": "P4_132", "share_of_atoms": 0.571, "formation_energy_eV_per_atom": -3.444, "structure_is_from": "the Materials Project"}, {"formula": "BeF2", "space_group": "P3_121", "share_of_atoms": 0.214, "formation_energy_eV_per_atom": -3.503, "structure_is_from": "the Materials Project"}, {"formula": "ZnF2", "space_group": "P4_2/mnm", "share_of_atoms": 0.214, "formation_energy_eV_per_atom": -2.591, "structure_is_from": "the Materials Project"}], "energy_above_that_mixture_meV_per_atom": -6}, "structure": {"cell": {"a": 6.805, "c": 9.757}, "sites": [["Cs", "2a", 0, 0, 0], ["Zn", "2c", "1/3", "2/3", 0], ["Be", "6k", 0.467, 0.0566, 0.25], ["F", "6k", 0.4267, 0.2683, 0.25], ["F", "12l", 0.0808, 0.4372, 0.1206]], "relaxed_in": "r²SCAN", "before_relaxation": {"source": "a guess, made by putting other elements into another crystal's structure, and relaxing or resizing it with learned potentials", "space_group": "P-6c2", "cell": {"a": 6.793, "c": 9.759}, "sites": [["Cs", "2a", 0, 0, 0], ["Zn", "2c", "1/3", "2/3", 0], ["Be", "6k", 0.4662, 0.0563, 0.25], ["F", "6k", 0.426, 0.2682, 0.25], ["F", "12l", 0.0809, 0.4364, 0.1204]]}}, "notes_on_the_results": {"notes": ["Through its 6 F, Zn shares corners with 6 Be. Through its 4 F, Be shares corners with 2 Zn and 2 Be (Be–F–Be 134°). That count leaves out Cs.", "The relaxed crystal is itself among the listed phases, one built by analogy with a form of RbZnBe₃F₉.", "No moments survive from a start with parallel spins.", "The band gap is indirect, from M to Γ. The least direct gap lies at Γ."]}, "run_times": {"relaxation_and_ground_state": ["The learned potential PET-MAD, first guess at the structure, which DFT may not use (28 atoms): 13 s on 4 vCPUs (Intel Xeon).", "r²SCAN single point, 2 runs (28 atoms): 20 s (144 k-points) and 41 s (48 k-points, spin-polarised) on 4 vCPUs (AMD EPYC).", "r²SCAN relaxation (28 atoms, 48 k-points, 5 steps): 9 s on 16 vCPUs (AMD EPYC).", "r²SCAN single point with band energies (28 atoms, 48 k-points, bands at 33 k-points): 10 s on 16 vCPUs (AMD EPYC).", "r²SCAN single point with band energies (28 atoms, 48 k-points, bands at 8 k-points): 31 s on 4 vCPUs (AMD EPYC).", "Together these used 12 vCPU-minutes."]}}